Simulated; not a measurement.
{"formula": "Sr4SBr6", "space_group": "P4_2/nmc", "property": "Bader charges", "method": {"name": "r²SCAN+rVV10, with Bader's analysis of the density", "program": "our DFT code", "known_error": "In our tests on over 100 crystals, our DFT code's and VASP's mean charges of an element differed by 0.01 e in the median, and by about 0.3 e at most, in perchlorates, where our DFT code's match a calculation with all the electrons."}, "notes": ["A Bader charge is not an oxidation state: in a salt it's usually smaller, and in an alloy it also counts how the atoms share the space.", "Our own script averages the atoms' charges, and gives any maximum of the density on a bond between two like atoms of a non-metal or metalloid to those atoms.", "The remaining notes are on the crystal's structure and ground state.", "The gap of a halide in r²SCAN+rVV10 is typically 25 to 35% too narrow, by our tests."], "structure": {"origin_choice": 2, "cell": {"a": 10.076, "c": 7.298}, "sites": [["Sr", "8g", 0.25, 0.0023, 0.0694], ["S", "2a", 0.75, 0.25, 0.75], ["Br", "4d", 0.25, 0.25, 0.3302], ["Br", "8f", 0.5414, 0.4586, 0.25]], "relaxed_in": "r²SCAN+rVV10", "starting_structure": "a calculated one from the Alexandria database"}, "values": {"mean_charges_e": {"Sr": 1.59, "S": -1.5, "Br": -0.81}, "mean_basin_volumes_Å3": {"Sr": 19.8, "S": 45.4, "Br": 40.2}}, "ground_state": {"method": "r²SCAN+rVV10", "program": "our DFT code", "energy_above_hull_meV_per_atom": 45, "magnetic_order": "none"}, "run_times": {"this_property": ["Our DFT code, r²SCAN+rVV10 single point with Bader charges (22 atoms, 54 k-points): 9 s on 16 vCPUs (AMD EPYC)."]}}